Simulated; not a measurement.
{"property": "migration barrier, by several methods", "host": "Al2O3", "host_structure": "corundum", "defect": "interstitial Ca", "charge": 2, "unpaired_electrons": 0, "definition": "The highest point of the lowest path that was found on which the guest can travel without end in at least one direction, counted from the defect's lowest form (a form is a relaxed local minimum), at a fixed charge and spin. As for diffusion in equilibrium, the path needn't pass through that form, though a guest that starts there has to get out of it first. The guest may take a host atom's site while that atom stays beside it (within 3.3 Å for the lowest form, unless the path has a lower one, and about 4.7 Å on the way, or 0.3 Å more in the larger cell). It leaves out the energy to form the defect, and any trapping at others. That path is r²SCAN's, for travel in all three dimensions. Only this charge was tried. It needn't be the stable one at a given Fermi level.", "in_every_method": "The structures are r²SCAN's, in fixed supercells on the host's r²SCAN lattice, and the other methods' values are at those. A method shares the doubts of those that it builds on. There is no zero-point, thermal or spin–orbit term, and the two functionals have no added dispersion term. The values are for supercells with no spin polarisation, and a state with opposite moments on two parts of the defect can be lower. A charged cell has a uniform background, and no correction, which would nearly cancel in a barrier.", "check_against_measurements": "The only measured barriers of interstitials in oxides were of H, Li and He in TiO₂, SnO₂ and In₂O₃. The methods agreed far better with each other than with those. The search can miss a lower form or path, which no later method would mend, and a measured barrier can include trapping or be along a harder direction.", "methods": [{"method": "r²SCAN", "program": "dft", "how": "Plane-wave PAW DFT, on the host's r²SCAN lattice, with the supercell fixed and all atoms free. Forms were relaxed from many starts and joined by climbing-image elastic bands, in r²SCAN at 420 eV, in 80 sites with one mean-value k-point. The search then went on from its low forms and hops in 270 sites with the Γ point. In all it took 175 relaxations and 148 bands in r²SCAN. r²SCAN's barrier is from single points on the deciding structures, at 520 eV with one mean-value k-point. Those runs were made earlier, and aren't among the times below.", "known_error": "It missed 5 measured barriers in oxides by 0.42 eV on average (at worst 1.16 too low).", "barrier_eV": 3.19}, {"method": "HSE06", "program": "dft", "how": "r²SCAN's value, plus the change from r²SCAN to HSE06 in self-consistent single points, in 80 sites at 520 eV with one mean-value k-point.", "known_error": "It missed 5 measured barriers in oxides by 0.44 eV on average (at worst 1.17 too low).", "doubts": ["Some of these results are doubtful; see the notes after them."], "barrier_eV": 3.1, "notes_on_the_results": {"doubts": ["r²SCAN's value in the smaller cell, where this and the later corrections are taken, differs from the larger cell's by 0.29 eV."]}}, {"method": "RPA+ on r²SCAN's orbitals", "program": "dft", "how": "r²SCAN's value, plus the change from r²SCAN to exact exchange with random-phase correlation and a local short-range correction, evaluated once on r²SCAN's orbitals. That is for the whole cell of 80 sites at 500 eV, without the cores' correlation, at the one k-point (½, ½, 0).", "known_error": "It missed 5 measured barriers in oxides by 0.47 eV on average (at worst 1.16 too low). Another k-point moved its change by up to 0.24 eV in a test with a small gap, and by 0.03 or less in four others.", "barrier_eV": 3.31, "each_run_with_its_scf": ["5.1 minutes on 32 vCPUs, with 14 GiB", "6.1 minutes on 32 vCPUs, with 14 GiB"]}, {"method": "RPA+ on HSE06's orbitals", "program": "dft", "how": "HSE06's value, plus the change from HSE06 to exact exchange with random-phase correlation and a local short-range correction, evaluated once on HSE06's orbitals. That is for the whole cell of 80 sites at 500 eV, without the cores' correlation, at the one k-point (½, ½, 0).", "known_error": "It missed 5 measured barriers in oxides by 0.47 eV on average (at worst 1.16 too low). Other k-points moved its change by up to 0.05 eV in five hops in Si and Ge.", "barrier_eV": 3.3, "each_run_with_its_scf": ["5.7 minutes on 32 vCPUs, with 19 GiB", "8.3 minutes on 32 vCPUs, with 20 GiB"]}, {"method": "CCSD(T) embedded in RPA+", "program": "dft", "how": "The value in RPA+ on HSE06's orbitals, plus the change when coupled cluster with singles, doubles and perturbative triples replaces it for a region around the defect, in the same cell and at the same k-point. It keeps about 8 to 11 virtual natural orbitals for each occupied one, with an MP2 correction for more. The rest of the crystal stays in RPA+.", "known_error": "It missed 5 measured barriers in oxides by 0.46 eV on average (at worst 1.13 too low). A larger region or more virtual orbitals moved it by up to 0.03 eV in five simple closed-shell hops.", "why_null": "It wasn't run, since a region of whole shells, with all the nearest neighbours of the atoms that change, would have over about 48 occupied orbitals, the limit that was set for these machines' memory.", "barrier_eV": null}], "structures": {"about": "r²SCAN's places in the smaller cell, in Å, of the atoms near the change, at the minimum and then at the saddle, where like atoms are paired by nearness. The saddle needn't lie beside the minimum, so the arrows needn't show a single hop, and an atom's periodic image may be nearer to the guest than the place that is shown.", "unit_cell_ang": [[4.759, 0.0, 0.0], [-2.379, 4.121, 0.0], [0.0, 0.0, 12.995]], "supercell_ang": [[4.759, 8.242, 0.0], [-4.759, 8.242, 0.0], [0.0, -5.495, 8.663]], "atoms": ["Ca 0.00 0.00 0.00 → -0.22 1.23 -0.62", "O -0.88 1.73 0.55 → -0.84 1.24 1.19", "Al 0.01 2.68 -0.83 → 0.12 2.78 -2.65", "Al 0.04 -2.87 1.76 → 0.02 -0.23 1.54", "Al 0.03 -2.88 -0.56 → 0.00 -2.97 1.11", "Al -2.38 1.32 1.37 → -2.54 1.34 1.45", "O -0.69 -4.27 0.50 → -0.77 -4.41 0.45", "O 0.75 1.24 -1.72 → 0.96 1.31 -2.15", "O 0.74 -4.15 2.78 → 0.77 -4.09 2.55", "O 0.98 4.05 -1.65 → 0.97 4.05 -1.71", "O 1.55 -2.81 0.51 → 1.67 -2.71 0.49", "O -0.88 -1.81 0.58 → -0.88 -1.46 0.58", "O 0.81 -1.57 2.74 → 0.75 -1.46 2.64", "O -1.44 -2.83 2.81 → -1.44 -2.90 2.58", "Al 0.00 2.69 1.86 → -0.02 2.72 1.87", "O -0.68 4.16 -3.78 → -0.65 4.01 -3.75", "O 1.97 -0.27 0.56 → 1.60 -0.16 0.60", "O 0.83 -4.15 -1.64 → 1.00 -4.22 -1.66", "O 0.76 -1.57 -1.65 → 0.81 -1.36 -1.77", "O -1.49 -2.92 -1.64 → -1.56 -2.93 -1.63", "O -1.67 2.80 -1.66 → -1.53 2.71 -1.76", "O 1.70 2.55 -3.80 → 1.58 2.73 -3.96", "O 1.47 2.61 0.51 → 1.46 2.56 0.62", "O -0.66 4.02 0.50 → -0.76 3.92 0.64", "O -1.56 0.00 2.60 → -1.51 -0.20 2.87", "O 0.95 1.26 2.64 → 0.91 1.16 2.77", "O -0.93 1.27 -3.77 → -0.80 1.38 -3.88", "O -1.50 -0.16 -1.73 → -1.47 -0.06 -1.83", "O -1.64 2.57 2.75 → -1.65 2.56 2.80", "Al 0.06 -2.83 -2.86 → 0.07 -2.82 -2.48", "Al 0.04 -0.08 3.54 → 0.07 -0.08 3.90", "Al 0.02 2.63 -4.45 → 0.01 2.64 -5.02", "O -3.32 2.69 0.51 → -3.27 2.67 0.48", "Al -2.27 3.98 -0.29 → -2.25 4.02 -0.31", "O -3.01 -0.23 0.50 → -3.04 -0.19 0.57", "Al 2.33 3.97 -0.30 → 2.25 3.91 -0.30", "Al 0.04 -5.60 1.86 → -0.02 -5.60 1.82", "Al -2.34 -1.51 1.84 → -2.42 -1.53 1.84", "Al 2.42 4.01 -2.99 → 2.51 4.11 -2.96", "Al 0.02 5.41 -2.48 → 0.06 5.53 -2.23", "Al 2.48 -1.43 1.88 → 2.49 -1.48 1.84", "Al 0.00 -0.07 -2.90 → 0.12 -0.16 -3.01", "Al 0.02 -5.67 -0.82 → 0.03 -5.57 -0.84", "Al -2.33 4.02 -2.99 → -2.40 4.04 -2.97", "Al -2.42 -1.45 -0.86 → -2.21 -1.41 -0.83", "Al 2.45 1.28 1.37 → 2.46 1.29 1.39", "Al 2.50 -1.44 -0.81 → 2.30 -1.43 -0.81", "Al 2.40 1.28 -2.47 → 2.62 1.23 -2.52", "Al -2.37 1.26 -2.48 → -2.42 1.27 -2.59", "O 3.14 2.78 -1.63 → 3.14 2.77 -1.69", "O -3.07 -2.75 0.49 → -3.10 -2.75 0.49", "O -1.65 5.28 -1.65 → -1.60 5.27 -1.61", "O 1.52 5.42 -3.79 → 1.53 5.46 -3.71", "Al -2.33 1.32 4.01 → -2.31 1.29 4.05", "Al 2.42 -4.20 3.57 → 2.38 -4.21 3.51", "Al -2.37 -4.24 3.56 → -2.37 -4.22 3.48"]}, "run_times": ["r²SCAN single point, in the DFT code, 2 runs (81 atoms): 6 s each on 16 vCPUs (AMD EPYC).", "HSE06 single point, in the DFT code, 2 runs (81 atoms): 19 to 22 s each on 16 vCPUs (AMD EPYC).", "RPA+ single point on r²SCAN's orbitals, in the DFT code, 2 runs (81 atoms): 308 to 369 s each on 32 vCPUs (AMD EPYC).", "RPA+ single point on HSE06's orbitals, in the DFT code, 2 runs (81 atoms): 340 to 502 s each on 32 vCPUs (AMD EPYC)."]}